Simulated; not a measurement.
{"formula": "FePt3Cu2", "space_group": "Cmmm", "property": "electric field gradients and quadrupole couplings", "method": {"name": "r²SCAN", "program": "dft", "known_error": "These runs use the DFT code's usual PAW data, as the ground state did."}, "notes": ["The gradients are for atoms at rest. Vzz is the tensor's principal value of largest size. A coupling is the size of eQVzz/h, for the isotope's tabulated quadrupole moment Q (Stone, IAEA, INDC(NDS)-0833, 2021). A site's number counts its element's sites in the structure's order.", "Spin–orbit coupling is left out, which can move the gradients at and beside Pt. In our tests it moved some heavy elements' by next to nothing, and Bi's in Bi₂Se₃ by over half.", "The gradients are those of the magnetic state, whose order, uneven filling of the orbitals or slight distortion can give a site a gradient or an asymmetry that the structure's symmetry forbids. Where it makes a site's atoms differ, the largest is given. An NQR line leaves out the hyperfine field of that order, which would split it.", "The remaining notes are on the crystal's structure and ground state.", "r²SCAN puts the magnetic metals Cr, Fe and Co too low in energy beside many of their compounds, so one that has been made can seem unstable, most of all where that element is among its competing phases.", "r²SCAN can give a metal moments that are too large, or that the real one lacks, and can choose the wrong order."], "caution": "Some of these results are doubtful; see the notes after them.", "structure": {"cell": {"a": 3.925, "b": 11.812, "c": 7.058}, "sites": [["Fe", "4i", 0, 0.1619, 0], ["Pt", "4k", 0, 0, 0.2523], ["Pt", "8n", 0, 0.3327, 0.2451], ["Cu", "2b", 0.5, 0, 0], ["Cu", "2c", 0.5, 0, 0.5], ["Cu", "4j", 0, 0.1685, 0.5]], "relaxed_in": "r²SCAN", "starting_structure": "a calculated one from the Alexandria database"}, "values": {"sites": {"Fe": {"Vzz_1e21_V_per_m2": -2.28, "asymmetry": 0.27}, "Pt1": {"Vzz_1e21_V_per_m2": 8.47, "asymmetry": 0.12, "Vzz_axis": "along c"}, "Pt2": {"Vzz_1e21_V_per_m2": 11.4, "asymmetry": 0.15, "Vzz_axis": "at 49° to its shortest bond (to Fe)"}, "Cu1": {"Vzz_1e21_V_per_m2": -1.58, "asymmetry": 0.3, "isotope": "63Cu", "quadrupole_coupling_size_MHz": 8.39, "highest_NQR_line_MHz": 4.26}, "Cu2": {"Vzz_1e21_V_per_m2": 1.03, "asymmetry": 0.52, "isotope": "63Cu", "quadrupole_coupling_size_MHz": 5.49, "highest_NQR_line_MHz": 2.87}, "Cu3": {"Vzz_1e21_V_per_m2": 0.59, "asymmetry": 0.12, "isotope": "63Cu", "quadrupole_coupling_size_MHz": 3.16, "highest_NQR_line_MHz": 1.59}}}, "ground_state": {"method": "r²SCAN", "program": "dft", "energy_above_hull_meV_per_atom": 14, "magnetic_order": "antiferromagnetic"}, "notes_on_the_results": {"notes": ["By Löwdin's projections in the DFT code, Pt1's d orbitals hold 9.13 electrons, and dxy + dx²−y² − (dxz + dyz)/2 − dz² is −0.09, with z along the axis of Vzz; Pt2's d orbitals hold 9.13 electrons, and dxy + dx²−y² − (dxz + dyz)/2 − dz² is −0.08, with z along the axis of Vzz. These counts move charge from anions to cations, so they compare only between sites with like neighbours, and to about 0.03 electron. A positive imbalance makes Vzz more positive, but uneven p orbitals, which aren't counted, often outweigh it.", "The gradient at Pt1 and Pt2 is what is left of large parts that cancel.", "At Fe, Cu1, Cu2 and Cu3, a coarser mesh of k-points may change the gradient by up to a quarter, or by 0.04 × 10²¹ V/m² where it is small.", "We haven't compared a gradient at Pt1 and Pt2 with measurement, so the known error doesn't cover it."]}, "run_times": {"this_property": ["r²SCAN single point with electric field gradients (24 atoms, 576 k-points, spin-polarised): 3.9 min on 16 vCPUs (Intel Xeon).", "r²SCAN single point with electric field gradients on a coarser k-mesh as a check (24 atoms, 270 k-points, spin-polarised): 57 s on 16 vCPUs (Intel Xeon).", "r²SCAN single point (24 atoms, 270 k-points, spin-polarised): 95 s on 16 vCPUs (AMD EPYC).", "Together these used 1.7 vCPU-hours."]}}